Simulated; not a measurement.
{"formula": "GaZr2(PO4)3", "space_group": "R-3c", "property": "infrared spectrum", "method": {"name": "r²SCAN, from the harmonic vibrations at Γ and the Born charges", "program": "dft", "known_error": "In our tests of r²SCAN on 200 measured infrared and Raman lines of 41 crystals, half of the frequencies were within 1.6% and nine in ten within 7%, soft ones worst, but no intensity was compared with a measurement."}, "notes": ["By symmetry, the optical modes are 8A1g + 17Eg, seen in Raman spectra alone; 9A2u + 18Eu, seen in infrared spectra alone; and 9A1u + 9A2g, seen in neither.", "Only a few kinds of bond are examined in naming a mode's motion, so it may also stretch others.", "The lines are at their harmonic, transverse frequencies, and a negative one is imaginary. Stability away from Γ wasn't calculated. Intensities are areas, averaged over directions and for a mole of the formula as it's written. A relative one has the largest as 100, and is null where symmetry forbids the line. Brackets give the direction of the field that is absorbed. Only the main shares of the kinetic energy are given.", "The remaining notes are on the crystal's structure and ground state.", "The gap in r²SCAN is typically 20 to 30% too narrow, by our tests."], "caution": "Some of these results are doubtful; see the notes after them.", "values": {"infrared_active_lines": 27, "strongest_line_cm-1": null, "as_calculated_for_the_unstable_structure": {"strongest_line_cm-1": 1002, "its_intensity_km_per_mol": 11029, "total_intensity_km_per_mol": 22365, "highest_polar_longitudinal_frequency_cm-1": 1228, "lines": [{"frequency_cm-1": -57, "symmetry": "A2u (∥ c)", "relative_intensity": 4, "raman_active": false, "kinetic_energy": "Ga 72%, O 22%"}, {"frequency_cm-1": -43, "symmetry": "A1u", "relative_intensity": null, "raman_active": false, "kinetic_energy": "Ga 88%"}, {"frequency_cm-1": 32, "symmetry": "Eu (⊥ c)", "relative_intensity": 0, "raman_active": false, "kinetic_energy": "Ga 95%"}, {"frequency_cm-1": 38, "symmetry": "Eu (⊥ c)", "relative_intensity": 0, "raman_active": false, "kinetic_energy": "Ga 90%"}, {"frequency_cm-1": 55, "symmetry": "A2g", "relative_intensity": null, "raman_active": false, "kinetic_energy": "O 98%", "motion": "turns PO₄ groups"}, {"frequency_cm-1": 60, "symmetry": "Eg", "relative_intensity": null, "raman_active": true, "kinetic_energy": "O 89%", "motion": "turns PO₄ groups"}, {"frequency_cm-1": 97, "symmetry": "Eu (⊥ c)", "relative_intensity": 0, "raman_active": false, "kinetic_energy": "O 87%", "motion": "turns PO₄ groups"}, {"frequency_cm-1": 116, "symmetry": "Eg", "relative_intensity": null, "raman_active": true, "kinetic_energy": "O 50%, Zr 29%, P 21%", "motion": "shifts PO₄ groups"}, {"frequency_cm-1": 122, "symmetry": "A1g", "relative_intensity": null, "raman_active": true, "kinetic_energy": "O 54%, Zr 43%"}, {"frequency_cm-1": 123, "symmetry": "Eg", "relative_intensity": null, "raman_active": true, "kinetic_energy": "O 78%, Zr 17%", "motion": "turns PO₄ groups"}, {"frequency_cm-1": 128, "symmetry": "A2u (∥ c)", "relative_intensity": 0, "raman_active": false, "kinetic_energy": "O 97%", "motion": "turns PO₄ groups"}, {"frequency_cm-1": 134, "symmetry": "A1u", "relative_intensity": null, "raman_active": false, "kinetic_energy": "O 82%", "motion": "turns PO₄ groups"}, {"frequency_cm-1": 144, "symmetry": "Eu (⊥ c)", "relative_intensity": 0, "raman_active": false, "kinetic_energy": "O 47%, Zr 34%, P 18%"}, {"frequency_cm-1": 145, "symmetry": "A2u (∥ c)", "relative_intensity": 0, "raman_active": false, "kinetic_energy": "O 57%, P 23%", "motion": "shifts PO₄ groups"}, {"frequency_cm-1": 146, "symmetry": "A2g", "relative_intensity": null, "raman_active": false, "kinetic_energy": "O 42%, Zr 30%, P 29%", "motion": "shifts PO₄ groups"}, {"frequency_cm-1": 150, "symmetry": "Eg", "relative_intensity": null, "raman_active": true, "kinetic_energy": "O 52%, Zr 26%, P 22%", "motion": "shifts PO₄ groups"}, {"frequency_cm-1": 151, "symmetry": "A1g", "relative_intensity": null, "raman_active": true, "kinetic_energy": "O 65%, P 19%, Zr 16%"}, {"frequency_cm-1": 177, "symmetry": "Eg", "relative_intensity": null, "raman_active": true, "kinetic_energy": "O 83%", "motion": "turns PO₄ groups"}, {"frequency_cm-1": 184, "symmetry": "A2g", "relative_intensity": null, "raman_active": false, "kinetic_energy": "O 85%", "motion": "turns PO₄ groups"}, {"frequency_cm-1": 191, "symmetry": "Eu (⊥ c)", "relative_intensity": 2, "raman_active": false, "kinetic_energy": "O 86%", "motion": "turns PO₄ groups"}, {"frequency_cm-1": 209, "symmetry": "Eu (⊥ c)", "relative_intensity": 0, "raman_active": false, "kinetic_energy": "O 96%", "motion": "turns PO₄ groups"}, {"frequency_cm-1": 226, "symmetry": "A2u (∥ c)", "relative_intensity": 1, "raman_active": false, "kinetic_energy": "O 84%", "motion": "turns PO₄ groups"}, {"frequency_cm-1": 230, "symmetry": "A2g", "relative_intensity": null, "raman_active": false, "kinetic_energy": "Zr 57%, O 40%"}, {"frequency_cm-1": 234, "symmetry": "Eu (⊥ c)", "relative_intensity": 1, "raman_active": false, "kinetic_energy": "Zr 60%, O 37%"}, {"frequency_cm-1": 257, "symmetry": "Eg", "relative_intensity": null, "raman_active": true, "kinetic_energy": "Zr 50%, O 47%"}, {"frequency_cm-1": 266, "symmetry": "A1u", "relative_intensity": null, "raman_active": false, "kinetic_energy": "Zr 47%, O 46%"}, {"frequency_cm-1": 279, "symmetry": "Eu (⊥ c)", "relative_intensity": 3, "raman_active": false, "kinetic_energy": "O 82%", "motion": "shifts PO₄ groups"}, {"frequency_cm-1": 285, "symmetry": "Eg", "relative_intensity": null, "raman_active": true, "kinetic_energy": "O 68%, Zr 23%"}, {"frequency_cm-1": 289, "symmetry": "A1g", "relative_intensity": null, "raman_active": true, "kinetic_energy": "O 66%, Zr 32%"}, {"frequency_cm-1": 294, "symmetry": "A2u (∥ c)", "relative_intensity": 18, "raman_active": false, "kinetic_energy": "O 62%, Zr 35%", "motion": "stretches Zr–O"}, {"frequency_cm-1": 297, "symmetry": "Eu (⊥ c)", "relative_intensity": 23, "raman_active": false, "kinetic_energy": "O 62%, Zr 33%"}, {"frequency_cm-1": 299, "symmetry": "A1u", "relative_intensity": null, "raman_active": false, "kinetic_energy": "O 58%, Zr 31%"}, {"frequency_cm-1": 311, "symmetry": "Eg", "relative_intensity": null, "raman_active": true, "kinetic_energy": "O 70%, Zr 23%", "motion": "stretches Zr–O"}, {"frequency_cm-1": 358, "symmetry": "A2g", "relative_intensity": null, "raman_active": false, "kinetic_energy": "O 82%, P 18%", "motion": "shifts PO₄ groups"}, {"frequency_cm-1": 371, "symmetry": "Eu (⊥ c)", "relative_intensity": 1, "raman_active": false, "kinetic_energy": "O 99%", "motion": "bends PO₄ groups"}, {"frequency_cm-1": 398, "symmetry": "Eg", "relative_intensity": null, "raman_active": true, "kinetic_energy": "O 95%", "motion": "bends PO₄ groups"}, {"frequency_cm-1": 401, "symmetry": "Eu (⊥ c)", "relative_intensity": 1, "raman_active": false, "kinetic_energy": "O 98%", "motion": "bends PO₄ groups"}, {"frequency_cm-1": 412, "symmetry": "A1u", "relative_intensity": null, "raman_active": false, "kinetic_energy": "O 86%", "motion": "bends PO₄ groups"}, {"frequency_cm-1": 414, "symmetry": "A1g", "relative_intensity": null, "raman_active": true, "kinetic_energy": "O 98%", "motion": "bends PO₄ groups"}, {"frequency_cm-1": 424, "symmetry": "A1g", "relative_intensity": null, "raman_active": true, "kinetic_energy": "O 97%", "motion": "bends PO₄ groups"}, {"frequency_cm-1": 424, "symmetry": "Eg", "relative_intensity": null, "raman_active": true, "kinetic_energy": "O 98%", "motion": "bends PO₄ groups"}, {"frequency_cm-1": 424, "symmetry": "A1u", "relative_intensity": null, "raman_active": false, "kinetic_energy": "O 96%", "motion": "bends PO₄ groups"}, {"frequency_cm-1": 546, "symmetry": "Eu (⊥ c)", "relative_intensity": 0, "raman_active": false, "kinetic_energy": "O 56%, P 42%", "motion": "bends PO₄ groups"}, {"frequency_cm-1": 549, "symmetry": "Eg", "relative_intensity": null, "raman_active": true, "kinetic_energy": "O 58%, P 42%", "motion": "bends PO₄ groups"}, {"frequency_cm-1": 552, "symmetry": "A2u (∥ c)", "relative_intensity": 0, "raman_active": false, "kinetic_energy": "O 53%, P 40%", "motion": "bends PO₄ groups"}, {"frequency_cm-1": 558, "symmetry": "A2g", "relative_intensity": null, "raman_active": false, "kinetic_energy": "O 59%, P 40%", "motion": "bends PO₄ groups"}, {"frequency_cm-1": 559, "symmetry": "Eu (⊥ c)", "relative_intensity": 0, "raman_active": false, "kinetic_energy": "O 56%, P 39%", "motion": "bends PO₄ groups"}, {"frequency_cm-1": 567, "symmetry": "A1u", "relative_intensity": null, "raman_active": false, "kinetic_energy": "O 59%, P 41%", "motion": "bends PO₄ groups"}, {"frequency_cm-1": 580, "symmetry": "Eg", "relative_intensity": null, "raman_active": true, "kinetic_energy": "O 63%, P 30%", "motion": "bends PO₄ groups"}, {"frequency_cm-1": 583, "symmetry": "A1g", "relative_intensity": null, "raman_active": true, "kinetic_energy": "O 61%, P 31%", "motion": "bends PO₄ groups"}, {"frequency_cm-1": 623, "symmetry": "A2u (∥ c)", "relative_intensity": 2, "raman_active": false, "kinetic_energy": "O 59%, P 41%", "motion": "bends PO₄ groups"}, {"frequency_cm-1": 625, "symmetry": "Eg", "relative_intensity": null, "raman_active": true, "kinetic_energy": "O 65%, P 33%", "motion": "bends PO₄ groups"}, {"frequency_cm-1": 632, "symmetry": "Eu (⊥ c)", "relative_intensity": 0, "raman_active": false, "kinetic_energy": "O 66%, P 29%", "motion": "bends PO₄ groups"}, {"frequency_cm-1": 653, "symmetry": "A2g", "relative_intensity": null, "raman_active": false, "kinetic_energy": "O 69%, P 25%", "motion": "bends PO₄ groups"}, {"frequency_cm-1": 1002, "symmetry": "Eu (⊥ c)", "relative_intensity": 100, "raman_active": false, "kinetic_energy": "O 60%, P 40%", "motion": "stretches P–O antisymmetrically"}, {"frequency_cm-1": 1008, "symmetry": "Eg", "relative_intensity": null, "raman_active": true, "kinetic_energy": "O 61%, P 39%", "motion": "stretches P–O antisymmetrically"}, {"frequency_cm-1": 1008, "symmetry": "Eu (⊥ c)", "relative_intensity": 0, "raman_active": false, "kinetic_energy": "O 63%, P 37%", "motion": "stretches P–O antisymmetrically"}, {"frequency_cm-1": 1013, "symmetry": "Eg", "relative_intensity": null, "raman_active": true, "kinetic_energy": "O 63%, P 37%", "motion": "stretches P–O antisymmetrically"}, {"frequency_cm-1": 1016, "symmetry": "A2u (∥ c)", "relative_intensity": 34, "raman_active": false, "kinetic_energy": "O 61%, P 39%", "motion": "stretches P–O antisymmetrically"}, {"frequency_cm-1": 1022, "symmetry": "A1g", "relative_intensity": null, "raman_active": true, "kinetic_energy": "O 59%, P 40%", "motion": "stretches P–O antisymmetrically"}, {"frequency_cm-1": 1024, "symmetry": "Eg", "relative_intensity": null, "raman_active": true, "kinetic_energy": "O 66%, P 34%", "motion": "stretches P–O antisymmetrically"}, {"frequency_cm-1": 1027, "symmetry": "Eu (⊥ c)", "relative_intensity": 0, "raman_active": false, "kinetic_energy": "O 64%, P 36%", "motion": "stretches P–O antisymmetrically"}, {"frequency_cm-1": 1032, "symmetry": "A2g", "relative_intensity": null, "raman_active": false, "kinetic_energy": "O 60%, P 40%", "motion": "stretches P–O antisymmetrically"}, {"frequency_cm-1": 1052, "symmetry": "Eu (⊥ c)", "relative_intensity": 0, "raman_active": false, "kinetic_energy": "O 97%", "motion": "stretches P–O symmetrically"}, {"frequency_cm-1": 1054, "symmetry": "Eg", "relative_intensity": null, "raman_active": true, "kinetic_energy": "O 94%", "motion": "stretches P–O"}, {"frequency_cm-1": 1054, "symmetry": "A1u", "relative_intensity": null, "raman_active": false, "kinetic_energy": "O 98%", "motion": "stretches P–O symmetrically"}, {"frequency_cm-1": 1078, "symmetry": "A1g", "relative_intensity": null, "raman_active": true, "kinetic_energy": "O 100%", "motion": "stretches P–O symmetrically"}, {"frequency_cm-1": 1184, "symmetry": "A2u (∥ c)", "relative_intensity": 7, "raman_active": false, "kinetic_energy": "O 68%, P 32%", "motion": "stretches P–O antisymmetrically"}, {"frequency_cm-1": 1193, "symmetry": "A1u", "relative_intensity": null, "raman_active": false, "kinetic_energy": "O 67%, P 33%", "motion": "stretches P–O antisymmetrically"}, {"frequency_cm-1": 1213, "symmetry": "A2g", "relative_intensity": null, "raman_active": false, "kinetic_energy": "O 66%, P 34%", "motion": "stretches P–O antisymmetrically"}]}}, "structure": {"cell": {"a": 8.8, "c": 23.79}, "sites": [["Ga", "6b", 0, 0, 0], ["Zr", "12c", 0, 0, 0.1486], ["P", "18e", 0.2879, 0, 0.25], ["O", "36f", 0.0255, 0.1977, 0.906], ["O", "36f", 0.0357, 0.2077, 0.1981]], "relaxed_in": "r²SCAN", "starting_structure": "a calculated one from the Materials Project"}, "ground_state": {"method": "r²SCAN", "program": "dft", "energy_above_hull_meV_per_atom": 44, "magnetic_order": "none"}, "notes_on_the_results": {"notes": ["No line or strength counts as a value, since the structure is unstable.", "The Born charges, as means over directions and each element's atoms, are 1.87 for Ga, 5.66 for Zr, 4.44 for P and −2.21 for O. A line's dipole needn't follow from the mean Born charges, since their principal values run from 1.35 to 2.90 for Ga and from −4.05 to −1.07 for O.", "An imaginary frequency means that in r²SCAN the crystal would distort along that vibration. Moving the atoms along the vibration at 57i cm⁻¹ would lower the space group to R3c."]}, "run_times": {"this_property": ["r²SCAN DFPT Γ-point phonons, permittivity and Born charges with their ground state (36 atoms, 25 k-points, further k-points of its own for the field's response): 1.7 min on 16 vCPUs (AMD EPYC)."]}}